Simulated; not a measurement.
{"formula": "NiVSbO6", "space_group": "P-31c", "property": "magnetic ordering temperature, exchange couplings and magnons", "method": {"name": "r²SCAN+U (U = 2.4 eV on Ni and 1 eV on V) fit to collinear orders' energies, with a classical Monte Carlo", "program": "The DFT code and UppASD 6.0.2", "known_error": "On oxides and fluorides with a U it was mostly too low, and came within a quarter of the measured ordering temperature for 7 of 9 in our first test but only 1 of 11 in a second, where it gave 0.1 to 2 times the measured one, and it was far too high for a ferromagnetic iodide."}, "notes": ["These values belong to the calculated collinear order, which may well not be the real one, and another order would have others.", "The couplings are from the energies of collinear orders, with the relaxed crystal held. 11 runs were made, in cells of up to 36 atoms. The k-meshes have 24 to 75 points.", "The model leaves out anisotropy, which can hold a collinear order against a small gain.", "The Curie–Weiss temperature is much rougher than an ordering temperature, and can have the wrong sign where couplings compete.", "A coupling's neighbours are the number of such pairs that an atom of its first site has, on average.", "With the same couplings, quantum spins S would have mean-field and Curie–Weiss temperatures (S + 1)/S times as large as these classical ones.", "With a U the couplings and magnons may still be too strong. Classical spins order too low, which can hide that in the temperature.", "The values leave out spin–orbit coupling.", "The remaining notes are on the crystal's structure and ground state.", "In our tests on oxides of divalent Mn or Ni, the gap in r²SCAN with a U was mostly too narrow, by up to 1.8 eV.", "r²SCAN+U can choose the wrong magnetic order, or give one to a crystal that really has none."], "caution": "Some of these results are doubtful; see the notes after them.", "structure": {"cell": {"a": 5.021, "c": 8.791}, "sites": [["Ni", "2b", 0, 0, 0], ["V", "2c", "1/3", "2/3", 0.25], ["Sb", "2d", "2/3", "1/3", 0.25], ["O", "12i", 0.015, 0.3604, 0.1319]], "relaxed_in": "r²SCAN+U (U = 2.4 eV on Ni and 1 eV on V)", "starting_structure": "a calculated one from the Alexandria database"}, "values": {"neel_temperature_K": null, "mean_field_temperature_K": null, "curie_weiss_temperature_K": -19, "model_keeps_the_order": false, "magnon_bandwidth_meV": null, "mean_spins_with_what_they_induce_μB": {"Ni": 2.0}, "chief_couplings": [{"pair": "Ni–Ni", "distance_Å": 4.4, "neighbours": 2, "spins": "parallel", "J_meV": 0.05}, {"pair": "Ni–Ni", "distance_Å": 5.02, "neighbours": 6, "spins": "67% opposed", "J_meV": -0.37}, {"pair": "Ni–Ni", "distance_Å": 6.67, "neighbours": 6, "spins": "67% opposed", "J_meV": -0.47}]}, "ground_state": {"method": "r²SCAN+U", "program": "dft", "energy_above_hull_meV_per_atom": 144, "magnetic_order": "antiferromagnetic"}, "notes_on_the_results": {"notes": ["They are fitted to E = −Σ J e·e over pairs of unit vectors, so a positive J favours parallel spins. There are 4 couplings, out to 8.8 Å, which take in those of longer bonds. Of the couplings, 1 is too small to tell from none, and taken as none. The fit has no separate term for 2 bonds within that reach, the shortest at 6.67 Å, so their couplings are either missing or taken in by others. The fit misses the energies by 0.02 meV per spin, where those energies span 3.4 meV per spin.", "All of one atom's couplings add up to: Ni +1.77 meV. In such a sum each counts as positive where it favours this order. In the model, parallel spins lie 3.4 meV per spin above this order, with the structure held.", "Cooled in UppASD, the model ends in a spiral or canted state, 1.1 meV per spin below this order. That gain is 55.4% of the cooled state's energy. In that state the Ni–Ni pairs at 5.02 Å that are parallel in this order have a mean cosine of −0.50, and the Ni–Ni pairs at 6.67 Å that are parallel in this order have a mean cosine of −1.00.", "In a classical Monte Carlo (UppASD) the cooled state orders at 12 K, against 15 K in mean field. Since that state isn't the collinear order that was calculated, neither of its temperatures is given as a value."]}, "run_times": {"this_property": ["r²SCAN+U single point, 9 runs (36 atoms, spin-polarised): from 11 s to 23 s (both of those: 24 k-points) on 16 vCPUs (AMD EPYC), summing to 2.3 min.", "r²SCAN+U single point, 2 runs (18 atoms, 75 k-points, spin-polarised): 16 to 17 s each on 4 vCPUs (AMD EPYC).", "UppASD, classical Heisenberg Monte Carlo temperature scan with the model's ground state (4 spins and 28 couplings per cell, supercells of some thousands of spins): 33 s on 16 vCPUs (AMD EPYC).", "Together these used 48 vCPU-minutes."]}}